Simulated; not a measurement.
{"formula": "BaSnO3", "space_group": "Pm-3m", "property": "dielectric response", "method": {"name": "r²SCAN perturbation theory, at 0 K", "program": "dft", "known_error": "In our tests against measurements, in r²SCAN, electronic permittivities of main-group and closed-shell compounds were typically 4% too high (65 crystals), and static ones under 20 were 4% off (85, mostly measured at room temperature)."}, "notes": ["The indices and the reflectance, at normal incidence, hold well below the gap and above the vibrations, and the polarisability is by Clausius and Mossotti's relation.", "Tensors have x along a and y in the plane of a and b, and a Born tensor is that of the atom at its site's listed position, with a row for each direction of the field.", "The listed frequencies are harmonic, at Γ and transverse, with each degenerate set given once. Stability away from Γ wasn't calculated.", "The values leave out spin–orbit coupling.", "The remaining notes are on the crystal's structure and ground state.", "The gap of an oxide of Zn, Cd, In or tetravalent Sn in r²SCAN is often half the real one."], "structure": {"cell": {"a": 4.131}, "sites": [["Ba", "1a", 0, 0, 0], ["Sn", "1b", 0.5, 0.5, 0.5], ["O", "3c", 0, 0.5, 0.5]], "relaxed_in": "r²SCAN", "starting_structure": "a measured one from the Crystallography Open Database"}, "values": {"static_permittivity": 18.3, "electronic_permittivity": 4.35, "ionic_permittivity": 14.0, "refractive_index": 2.09, "principal_refractive_indices": [2.085, 2.085, 2.085], "birefringence": 0.0, "reflectance_below_the_gap": 0.124, "electronic_polarisability_Å3_per_formula_unit": 8.88, "static_permittivity_tensor": [[18.3, 0, 0], [0, 18.3, 0], [0, 0, 18.3]], "electronic_permittivity_tensor": [[4.35, 0, 0], [0, 4.35, 0], [0, 0, 4.35]], "born_charges_e": [{"site": "Ba", "mean": 2.74}, {"site": "Sn", "mean": 4.44}, {"site": "O", "mean": -2.39, "tensor": [[-3.35, 0, 0], [0, -1.92, 0], [0, 0, -1.92]]}], "infrared_active_frequencies_cm-1": [132, 247, 615], "permittivity_that_each_adds": [4.86, 8.09, 1.02], "other_optical_frequencies_cm-1": [230], "highest_polar_longitudinal_frequency_cm-1": 710}, "measured": ["The measured electronic permittivity is about 4.3, for light of 0.75 eV, at room temperature, by spectroscopic ellipsometry, on a single crystal (Luo et al., arXiv:1204.4657, 2012).", "Measured: electronic permittivity 4.3 (cubic perovskite, single crystal, 300 K, spectroscopic ellipsometry).", "Measured: electronic permittivity 3.3 (single crystal, 298 K, flux-grown).", "Measured: highest zone-centre phonon 723 cm⁻¹ (cubic perovskite, single crystal, LO3 mode, flux-grown, far-IR spectroscopy).", "Measured: refractive index 2.07 (single crystal, at 800 nm, melt-grown, ellipsometry).", "Measured: refractive index 1.94 (single crystal, at 1000 nm, melt-grown).", "Measured: refractive index 2.35 (single crystal, at 355 nm, melt-grown, ellipsometry).", "Measured: static permittivity 20 (perovskite, ceramic).", "Measured: static permittivity 18 (cubic perovskite)."], "ground_state": {"method": "r²SCAN", "program": "dft", "energy_above_hull_meV_per_atom": 0, "magnetic_order": "none"}, "notes_on_the_results": {"notes": ["Of the 14.0 that the ions add to the mean permittivity, 8.09 comes from the vibration at 247 cm⁻¹ (kinetic energy 74% O and 26% Sn) and 4.86 from that at 132 cm⁻¹ (55% Ba, 30% Sn and 15% O). The polar vibrations' mean frequency, weighted by what each adds and taken over inverse squares, is 183 cm⁻¹.", "The lowest optical vibration's kinetic energy is 55% Ba, 30% Sn and 15% O, and the highest one's 95% O.", "The structure's symmetry forbids piezoelectricity."]}, "run_times": {"this_property": ["r²SCAN DFPT Γ-point phonons, permittivity and Born charges with their ground state (5 atoms, 256 k-points, 256-point k-mesh for the field's response in a reduced basis): 5.0 min on 4 vCPUs (Intel Xeon)."]}}